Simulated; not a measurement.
{"formula": "Fe2MnSi", "space_group": "P4/mmm", "property": "magnetic moments under pressure", "method": {"name": "r²SCAN, from cells of slightly less and more volume with the shape and atoms relaxed, at 0 K", "program": "dft", "known_error": "In our tests of r²SCAN on three strongly magnetic metals, the net moment's fall with pressure was within 12% of the measured one in two of them, but three times too small in YFe₂, and in 29 crystals whose d ln m/d ln V was 1 or more, another meta-GGA found no magnetic order in half, and typically differed by a factor of two in the rest."}, "notes": ["The remaining notes are on the crystal's structure and ground state.", "r²SCAN puts the magnetic metals Cr, Fe and Co too low in energy beside many of their compounds, so one that has been made can seem unstable, most of all where that element is among its competing phases.", "r²SCAN can give a metal moments that are too large, or that the real one lacks, and can choose the wrong order."], "values": {"log_moment_slope_with_log_volume": 0.66, "hydrostatic_bulk_modulus_GPa": 191}, "structure": {"cell": {"a": 3.536, "c": 3.724}, "sites": [["Fe", "2e", 0, 0.5, 0.5], ["Mn", "1a", 0, 0, 0], ["Si", "1c", 0.5, 0.5, 0]], "relaxed_in": "r²SCAN", "starting_structure": "a calculated one from the Alexandria database"}, "ground_state": {"method": "r²SCAN", "program": "dft", "energy_above_hull_meV_per_atom": 41, "magnetic_order": "ferromagnetic"}, "notes_on_the_results": {"notes": ["With 2% less and more volume (steps of 0.02 in ln V), and the shape and atoms relaxed, in the same magnetic order, the pressure changes by +3.95 and −3.69 GPa, which is a bulk modulus of 191 GPa. Each 1% of volume changes a by 0.30% and c by 0.39%.", "The integral of the spin density's size, which is 2.03 μB per atom, changes by −1.40% when squeezed and by +1.24% when stretched, so d ln m/d ln V is 0.66. The net moment changes by −0.066 and +0.055 μB per formula unit."]}, "run_times": {"this_property": ["r²SCAN relaxation in a fixed cell, 7 runs (4 atoms, 4,394 k-points, spin-polarised, 1 step): 12 to 13 s each on 16 vCPUs (AMD EPYC), summing to 87 s."]}}